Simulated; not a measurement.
{"formula": "Ba2GaGeN", "space_group": "P2_1/m", "property": "orbital make-up of the electronic states", "method": {"name": "r²SCAN+rVV10, with Löwdin's projections of the states", "program": "our DFT code", "known_error": "In our tests on 61 crystals, our DFT code and VASP agreed within 0.05 eV on a centre and 1 point on a share nine times in ten, but another choice of orbitals often changes a share by 10 to 60% of itself, and typically moves a centre by 0.1 eV, or by 0.3 for an early metal's d and 0.7 for a metal's p."}, "notes": ["Our DFT code projects the states on free atoms' orbitals, made orthogonal by Löwdin's method, and our own script averages over energy, so counts and shares are approximate.", "A shell's centre is the mean energy of the middle 80% of its filled states, over all its element's atoms, and its marks are the means around their 10% and 90% points. Its count includes its share of the bonds, so a formally empty shell has one too.", "What a shell has below the lowest energy that is counted, as in the 2s bands of N, O and F, is left out, so its count can be short.", "Energies are from the valence-band top, and states are counted down to −12 eV, or −17 for Ba 5p, Ga 4s and Ge 4s. A shell may have gaps between its marks, so its centre is a mean and needn't be a level. Weight in a distant band can pull a mark far out, and the centre too.", "The shares of the highest filled and the lowest empty state are means over any states that are degenerate with them. Those within 0.3 eV can differ, since a flatter band nearby can outweigh that state.", "The rest of the states lies in shells that aren't named, such as most elements' outer s, or in no orbital, as between the atoms. Most metals' empty p shells aren't projected on, so their neighbours' counts and shares take in part of that weight.", "The empty d shell of Ba is projected on for the shares, and not for the counts.", "The d shell of Ba is wide enough to take in part of the neighbours' states, so its weight in the filled states can be too high.", "These states are calculated without spin–orbit coupling, which would split Ba 5p."], "caution": "The crystal's structure or ground state is in some doubt; see the notes after the results.", "values": {"filled_shells": {"Ba 5p": {"electrons_per_atom": 5.9, "centre_eV": -13.29, "lower_mark_eV": -14.0, "upper_mark_eV": -12.3}, "Ga 4s": {"electrons_per_atom": 1.1, "centre_eV": -6.75, "lower_mark_eV": -13.0, "upper_mark_eV": -3.8}, "Ga 4p": {"electrons_per_atom": 1.8, "centre_eV": -3.02, "lower_mark_eV": -8.3, "upper_mark_eV": -0.8}, "Ge 4s": {"electrons_per_atom": 1.5, "centre_eV": -7.72, "lower_mark_eV": -9.0, "upper_mark_eV": -3.6}, "Ge 4p": {"electrons_per_atom": 3.5, "centre_eV": -1.42, "lower_mark_eV": -4.1, "upper_mark_eV": -0.5}, "N 2p": {"electrons_per_atom": 4.5, "centre_eV": -2.16, "lower_mark_eV": -3.9, "upper_mark_eV": -0.9}}, "shares_within_0.3_eV_of_the_valence_band_top_percent": {"Ge 4p": 50, "N 2p": 22, "Ga 4p": 18, "Ba 5d": 6, "Ge 4s": 1, "the rest": 3}, "shares_within_0.3_eV_of_the_conduction_band_bottom_percent": {"Ba 5d": 57, "Ga 4p": 25, "N 2p": 7, "Ge 4p": 6, "the rest": 4}, "shares_of_the_highest_filled_state_percent": {"Ge 4p": 54, "N 2p": 24, "Ga 4p": 19, "Ba 5d": 1, "the rest": 3}, "shares_of_the_lowest_empty_state_percent": {"Ba 5d": 59, "Ga 4p": 29, "N 2p": 8, "the rest": 3}}, "structure": {"cell": {"a": 7.246, "b": 4.183, "c": 9.266, "beta": 108.85}, "sites": [["Ba", "2e", 0.1887, 0.25, 0.3819], ["Ba", "2e", 0.2033, 0.25, 0.961], ["Ga", "2e", 0.5398, 0.25, 0.754], ["Ge", "2e", 0.6574, 0.25, 0.2969], ["N", "2e", 0.8146, 0.25, 0.828]], "relaxed_in": "r²SCAN+rVV10", "starting_structure": "a measured one from the Crystallography Open Database"}, "ground_state": {"method": "r²SCAN+rVV10", "program": "our DFT code", "energy_above_hull_meV_per_atom": 0, "magnetic_order": "none"}, "notes_on_the_results": {"notes": ["The highest energy at which Ba 5p holds most of the states is −11.97 eV, and the next band begins 3.00 eV above that.", "The remaining notes are on the crystal's structure and ground state.", "In r²SCAN+rVV10, a gap as narrow as this crystal's is often half the real one, or less."]}, "run_times": {"this_property": ["Our DFT code, r²SCAN+rVV10 single point with density of states, 2 runs (10 atoms, 140 k-points, 728-point k-mesh for the density of states): 21 to 36 s each on 16 vCPUs (AMD EPYC).", "Of these, the runs added for the analysis of the shells used 9.6 vCPU-minutes.", "Of these, the runs added for the analysis of the band edges used 5.6 vCPU-minutes."]}}